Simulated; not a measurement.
{"formula": "CsHgF4", "space_group": "C2/c", "property": "band gap", "method": {"name": "HSE06, without phonons or spin–orbit coupling, but for the values that name the coupling", "program": "dft", "known_error": "We have no test on such magnets, and in our tests on 44 magnetic insulators of 3d metals HSE06 missed the measured gap by 0.7 eV on average."}, "notes": ["Whether the gap is direct is judged in the zone of the magnetic cell, which is twice as large as the crystal's primitive cell and folds its bands.", "That is with the moments along c, and is only an estimate, since a magnet's band edges may be other states in the two methods.", "The remaining notes are on the crystal's structure and ground state.", "r²SCAN can choose the wrong magnetic order, or give one to a crystal that really has none."], "caution": "The crystal's structure or ground state is in some doubt; see the notes after the results.", "structure": {"cell": {"a": 8.493, "b": 10.982, "c": 6.352, "beta": 124.62}, "sites": [["Cs", "4e", 0, 0.1309, 0.25], ["Hg", "4e", 0, 0.597, 0.25], ["F", "8f", 0.1582, 0.2727, 0.7214], ["F", "8f", 0.1713, 0.4676, 0.2358]], "relaxed_in": "r²SCAN", "starting_structure": "a calculated one from the Alexandria database"}, "values": {"band_gap_eV": 2.34, "gap_type": "indirect, but nearly direct", "least_direct_gap_eV": 2.36, "band_gap_with_spin_orbit_eV": 2.3, "sizes_of_the_largest_moments_within_atomic_spheres_μB": {"Hg": 0.35, "F": 0.19}}, "ground_state": {"method": "r²SCAN", "program": "dft", "energy_above_hull_meV_per_atom": 13, "band_gap_eV": 1.03, "band_gap_with_spin_orbit_eV": 0.99, "magnetic_order": "antiferromagnetic"}, "notes_on_the_results": {"notes": ["The gap with spin–orbit coupling is HSE06's, less the 0.04 eV that the coupling takes from the gap in r²SCAN on this structure.", "The remaining notes are on the crystal's structure and ground state.", "The crystal lies 13 meV per atom above another structure of this formula, one from Alexandria in space group C2/c too but with its atoms arranged differently."]}, "run_times": {"this_property": ["HSE06 single point with band energies (24 atoms, 20 k-points, bands at 9 k-points, spin-polarised): 1.7 min on 16 vCPUs (Intel Xeon)."]}}